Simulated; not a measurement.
{"formula": "YbAuIn", "space_group": "P-62m", "property": "relaxed structure and formation energy", "method": {"name": "r²SCAN", "program": "our DFT code", "known_error": "On alloys and other crystals with few anions or none in our tests, it missed measured formation enthalpies by 0.05 eV per atom and volumes by 1.5% on average."}, "notes": ["A learned potential took the relaxation's first steps, and DFT finished it. No distortion of lower symmetry was looked for, except any that an order of spins or orbitals brings, so the crystal may be unstable against one.", "The values with spin–orbit coupling rest on a further run, with no atom moved. All the others leave it out. In our tests on six compounds, our DFT code and VASP differed by 0.01 eV per atom on average in the coupling's effect on the formation energy.", "The hull is built from a list of measured and predicted phases of these elements, in the same method. Most of those were relaxed by a learned potential and then loosely by DFT, which in a few left the potential's cell as it was.", "In our tests the cohesive energies of 22 transition metals missed by 0.4 eV per atom on average, and a compound carries its elements' errors in proportion.", "The states at the Fermi level are averaged over about 0.1 eV.", "A label such as Au1 counts that element's sites, in the structure's order.", "The formation energy is relative to fcc Yb, fcc Au and tetragonal In.", "r²SCAN binds trivalent Yb too weakly, by about 0.6 eV for each Yb atom beyond its usual error, and divalent YbCl₂ by 0.4, in our tests against measurement. It also puts Yb's filled 4f levels too high, which narrows the gap of a compound of divalent Yb or closes it."], "caution": "Some of these results are doubtful; see the notes after them.", "structure": {"cell": {"a": 7.733, "c": 3.998}, "sites": [["Yb", "3f", 0.4061, 0, 0], ["Au", "1a", 0, 0, 0], ["Au", "2d", "1/3", "2/3", 0.5], ["In", "3g", 0.7397, 0, 0.5]], "relaxed_in": "r²SCAN", "before_relaxation": {"source": "a measured one from the Crystallography Open Database", "space_group": "P-62m", "cell": {"a": 7.713, "c": 4.029}, "sites": [["Yb", "3f", 0.4069, 0, 0], ["Au", "1a", 0, 0, 0], ["Au", "2d", "1/3", "2/3", 0.5], ["In", "3g", 0.7416, 0, 0.5]]}}, "values": {"formation_energy_eV_per_atom": -0.8, "energy_above_hull_meV_per_atom": 0, "cohesive_energy_eV_per_atom": 3.42, "band_gap_eV": 0.0, "states_at_fermi_level_per_eV_per_atom": 0.95, "unenhanced_sommerfeld_coefficient_mJ_per_K2_per_mol_of_atoms": 2.24, "density_g_per_cm3": 11.66, "volume_Å3_per_atom": 23.01, "magnetic_order": "none", "formation_energy_with_spin_orbit_eV_per_atom": -0.834, "band_gap_with_spin_orbit_eV": 0.0, "states_at_fermi_level_with_spin_orbit_per_eV_per_atom": 1.69, "dimensions_of_bonding": 3, "is_polar": false, "nearest_neighbours_Å": {"Au–In": 2.84, "Yb–Au": 3.08}, "neighbours": {"Yb": "5 Au (4 at 3.08 and 1 at 3.14 Å) and 6 In (2 at 3.26 and 4 at 3.40 Å)", "Au1": "6 In at 2.84 Å and 3 Yb at 3.14 Å", "Au2": "3 In at 2.90 Å and 6 Yb at 3.08 Å", "In": "4 Au (2 at 2.84 and 2 at 2.90 Å), 6 Yb (2 at 3.26 and 4 at 3.40 Å) and 2 In at 3.49 Å"}, "shortest_distances_of_other_pairs_Å": {"Yb–Yb": 4.0, "Au–Au": 4.0}, "lowest_mixture_of_other_formulas": [{"formula": "Yb2Au2In", "space_group": "P4/mbm", "share_of_atoms": 0.556, "formation_energy_eV_per_atom": -0.856, "structure_is_by_analogy": true}, {"formula": "YbAuIn2", "space_group": "Cmcm", "share_of_atoms": 0.444, "formation_energy_eV_per_atom": -0.633, "structure_is_from": "the Materials Project"}], "energy_above_that_mixture_meV_per_atom": -43}, "measured": ["Measured at an unlisted temperature: a = 7.713 Å and c = 4.029 Å (Chondroudi et al., Inorganic Chemistry, 2011; COD 4324384). The relaxed volume is 0.2% smaller. In the measured cell, the relaxed fractional coordinates put every atom within 0.02 Å of its measured place.", "Measured: volume 23.02 Å³/atom (diffraction).", "Measured: volume 23.06 Å³/atom (293 K, diffraction)."], "notes_on_the_results": {"notes": ["Learned potentials relaxed some other structures of this formula and put them higher, and DFT didn't calculate them, so one may still be lower. The nearest is in space group Pnma, and is estimated to lie about 15 meV per atom higher.", "The relaxed crystal is itself among the listed phases, one from the Materials Project, and the Materials Project or the COD lists a sample in its space group.", "No lower state came from starting with parallel or opposed spins.", "Spin–orbit coupling's change in the states at the Fermi level is so large that it may come from a sharp peak in the density of states, and is then unreliable."]}, "run_times": {"relaxation_and_ground_state": ["The learned potential PET-MAD, first guess at the structure, which DFT may not use (9 atoms): 13 s on 4 vCPUs (AMD EPYC).", "Our DFT code, r²SCAN single point, 9 runs (9 atoms): from 23 s (225 k-points, light settings) to 2.0 min (225 k-points, spin-polarised, light settings) on 4 vCPUs (AMD EPYC), summing to 9.1 min.", "Our DFT code, r²SCAN single point, 5 runs (spin-polarised, light settings): from 52 s (18 atoms, 5×5×5 k-mesh) to 2.6 min (18 atoms, 180 k-points) on 16 vCPUs (AMD EPYC), summing to 9.1 min.", "Our DFT code, r²SCAN relaxation, 2 runs (9 atoms): 2.6 min (250 k-points, 5 steps) and 4.3 min (225 k-points, 8 steps) on 4 vCPUs (AMD EPYC).", "Our DFT code, r²SCAN single point with band energies (9 atoms, 250 k-points, bands at 128 k-points): 26 s on 16 vCPUs (AMD EPYC).", "Our DFT code, r²SCAN single point with density of states (9 atoms, 128 k-points, 1,024-point k-mesh for the density of states): 47 s on 4 vCPUs (AMD EPYC).", "Our DFT code, r²SCAN+SOC single point with density of states (9 atoms, 128 k-points, 1,024-point k-mesh for the density of states): 2.0 min on 16 vCPUs (AMD EPYC).", "Together these used 4.2 vCPU-hours."]}}